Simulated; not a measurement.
{"formula": "C6H7N3O", "space_group": "C2/c", "property": "effective masses", "method": {"name": "r²SCAN+rVV10 without spin–orbit coupling or phonons, as the bare bands' conductivity masses, averaged over each edge's carriers at 300 K", "program": "The DFT code and BoltzTraP2 26.3.1"}, "notes": ["A carrier's mass is the harmonic mean over directions.", "The distance to the next band is the least at one k-point, among the states within 0.1 eV of the edge.", "A density-of-states mass gives the effective density of states at 300 K, and can lie under the conductivity mass where a band isn't parabolic.", "Values are capped at 50 mₑ. A heavier mass is only rough, and the interpolation's noise can make it far too light.", "Coordinates of k are in the reciprocal axes of the conventional cell.", "The remaining notes are on the crystal's structure and ground state.", "In a crystal of molecules, the gap in r²SCAN+rVV10 was typically 35 to 45% narrower than by G₀W₀ in our tests."], "structure": {"cell": {"a": 18.933, "b": 3.674, "c": 17.704, "beta": 107.37}, "sites": [["C", "8f", 0.0578, 0.1358, 0.4098], ["C", "8f", 0.1167, -0.0016, 0.3766], ["C", "8f", 0.1528, 0.265, 0.7772], ["C", "8f", 0.1891, 0.0167, 0.4254], ["C", "8f", 0.2271, 0.2516, 0.8218], ["C", "8f", 0.2458, 0.1051, 0.8973], ["H", "8f", 0.0244, -0.008, 0.1914], ["H", "8f", 0.0484, 0.413, 0.0678], ["H", "8f", 0.0871, 0.0207, 0.0788], ["H", "8f", 0.1363, 0.3838, 0.7182], ["H", "8f", 0.1987, 0.1275, 0.484], ["H", "8f", 0.1968, 0.4136, 0.0668], ["H", "8f", 0.2305, 0.1466, 0.2022], ["O", "8f", 0.0743, 0.2879, 0.4754], ["N", "8f", 0.0121, 0.0829, 0.1345], ["N", "8f", 0.0712, 0.2221, 0.1101], ["N", "8f", 0.0981, 0.1386, 0.8032]], "relaxed_in": "r²SCAN+rVV10", "starting_structure": "a measured one from the Crystallography Open Database"}, "values": {"electron_mass_mₑ": 8.0, "electron_masses_by_direction_mₑ": {"at 6° from the normal to the bc plane": 5.0, "at 6° from c": 10, "along b": 13}, "electron_density_of_states_mass_mₑ": 9.9, "effective_density_of_conduction_states_at_300_K_per_cm3": 7.8e+20, "conduction_bottom_at": "zone-boundary point k = (0.5, 0.5, −0.5)", "distance_to_the_next_conduction_band_eV": 0.0, "hole_mass_mₑ": 26, "hole_masses_by_direction_mₑ": {"along c": 12, "along b": 38, "normal to the bc plane": "over 50"}, "hole_density_of_states_mass_mₑ": 21, "effective_density_of_valence_states_at_300_K_per_cm3": 2.4e+21, "valence_top_at": "zone-boundary point k = (0.5, 0.5, 0)", "distance_to_the_next_valence_band_eV": 0.0}, "ground_state": {"method": "r²SCAN+rVV10", "program": "dft", "energy_above_hull_meV_per_atom": 228, "magnetic_order": "none"}, "notes_on_the_results": {"notes": ["The conduction band comes within 0.02 eV of its bottom at a point near k = (0, 0.5, 0) too.", "The valence band comes within 0.02 eV of its top at a point near k = (0, 0.5, 0) too.", "Holes, whose edge lies at the zone-boundary point k = (0.5, 0.5, 0): 12.2 mₑ along c, 37.7 along b and 150 normal to the bc plane, with a harmonic mean of 26.0. Their band comes within 0.02 eV of that edge at a point near k = (0, 0.5, 0), where the gap counts as direct. Their density-of-states mass, with all bands and valleys, is 20.9 mₑ. At the edge's own wavevector, the next band lies 0.05 eV lower. Among the states within 0.1 eV of the edge, that vertical distance falls to zero.", "The remaining notes are on the crystal's structure and ground state.", "Its volume ends 9% smaller than in the measured structure from which it began. The calculation leaves out thermal and zero-point expansion."], "on_the_method": {"known_error": "We have no test on crystals of molecules or on bands as narrow as its electrons' and holes', whose masses depend strongly on the functional, and whose real carriers often hop as small polarons."}}, "run_times": {"this_property": ["r²SCAN+rVV10 single point with band energies, 7 runs (68 atoms, 24 k-points): from 9 s (bands at 1 k-point) to 78 s (bands at 320 k-points) on 16 vCPUs (Intel Xeon), summing to 5.5 min.", "BoltzTraP2, band interpolation and Boltzmann transport (68 atoms, 10 bands, 535 irreducible k-points): 14 s on 4 vCPUs (AMD EPYC).", "Together these used 89 vCPU-minutes."]}}